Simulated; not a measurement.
{"material": "amorphous SiO₂/largely crystalline HfO₂ with an oxide layer of 50% Sc and 50% Zr", "family": "dipole layers between amorphous silica and largely crystalline hafnia", "design": {"dopant": "Sc", "codopant": "Zr", "share": 50}, "added_cations_1e14_per_cm2": {"Sc": 3.63, "Zr": 3.63}, "method": "Learned potentials made this structure. NEP89 quenched the two films, and PET-MAD relaxed them, and then, with every mass set to 25 u, melted the middle of the stack at 5000 K, held it at 3200 K for 4.5 ps, cooled it to 1400 K in 9 ps and then to 100 K, and relaxed it. r²SCAN at 500 eV (PAW, Γ point, dipole correction) then relaxed it for up to 12 steps, towards 0.12 eV/Å. Atoms tagged 0 stayed where the potentials put them, and those tagged 2 moved as one body. The undoped stacks' and crystalline oxides' values were calculated beforehand in the DFT code, with the same PAW files. A threshold shift is the vacuum step of a blank, which is the same stack with a layer of HfO₂, less this stack's.", "check_against_measurements": "This method missed its check: for six elements, differences between mean shifts were 0.32 V off, where 0.25 was allowed and predicting no change gives 0.44. That supports a large change's direction, and not its size. The other quantities are unchecked. Measured with Sc alone, in other stacks: −0.05 V for a whole film of its oxide, with fixed charge taken out (Adachi et al., ECS Transactions 11(4), 157, 2007). No measured shift was compared for Zr.", "limits": "There is no silicon channel, gate metal or fixed charge, and the layer was put at the interface by hand. The potentials have no explicit long-range electrostatics. PET-MAD's energies favour large dipoles more than r²SCAN's do, so it probably exaggerates differences between layers. The slab's free faces can set its gap. The melt's height is fixed by an assumed volume for each oxide, which the added thickness mostly repeats.", "note": "This is one small glass. Its step scatters from glass to glass by 0.6 to 1.2 V, depending on the layer, so only the mean of many is a prediction. A state's shares are as the DFT code divides it among the atoms, and another division would give other shares.", "zero_of_the_shifts": "The blank only adds HfO₂ to HfO₂, which should shift nothing, yet its vacuum step lies 0.26 ± 0.05 V from that of the stack with no layer, for an unknown cause. So the zero of these shifts is unsure by about that much, and those from the blank were mostly more negative than the measured ones. This layer's mean shift is negative from the blank and positive from the stack with no layer, so the calculation doesn't show which way it moves a threshold.", "threshold_shift_of_all_cells_V": {"mean": -0.01, "standard_error": 0.059, "cells": 127, "mean_from_the_stack_with_no_layer": 0.251}, "r2SCAN": {"vacuum_step_hafnia_less_silica_eV": -1.833, "slab_gap_eV": 4.096, "highest_filled_state_shares": {"O": 0.95, "Si": 0.01, "Hf": 0.03, "Sc": 0.01, "Zr": 0.0}, "lowest_empty_state_shares": {"O": 0.39, "Si": 0.0, "Hf": 0.6, "Sc": 0.0, "Zr": 0.0}, "threshold_shift_V": 0.371, "largest_force_left_eV_per_angstrom": 0.118, "dopants": {"Sc": {"effective_coordination_number": 4.84, "oxygen_bond_angstrom": 2.071, "share_of_its_oxygens_on_Si": 0.28, "share_of_its_oxygens_on_Hf": 0.61}, "Zr": {"effective_coordination_number": 4.92, "oxygen_bond_angstrom": 2.051, "share_of_its_oxygens_on_Si": 0.29, "share_of_its_oxygens_on_Hf": 0.59}}, "Si_O_Si_bridges": 43, "oxygens_on_one_Si": 10, "O_O_bonds": 0}, "structure_from_the_learned_potentials": {"cell_angstrom": [10.5, 10.5, 29.0], "elements": "O Si O O O O O O O O O O O Si Si Si O O Si Si O O O O Si Si O Si Si O Si O Si O O O O Si O Si Si O O O Si O O O O O Si O O O O O O O Si O Si O Si O O Si Si Si Si O O O Hf O O Hf Hf O O O O O O O O O O O O Hf O O O Hf O Hf O O O O O O Hf O Hf O O Hf Hf Hf O O Hf O O O Hf Hf O O O O Hf O Hf Hf O Hf O Hf O Hf O O Hf Hf O O O Hf O O O Hf O O O Sc O O Zr O Zr O Zr Sc O O O Zr O Sc O O O Sc", "tags": "0110011100010000110011011111000110010011100000101001011000011110001100111112112222211121222111121121222111221121222211221121212211222112221112121111111111111111111111", "positions_angstrom": [[9.02, 7.674, 6.068], [6.43, 8.664, 13.704], [2.936, 7.116, 10.788], [6.569, 7.898, 8.678], [5.704, 0.952, 7.72], [2.712, 9.017, 12.545], [7.595, 8.869, 14.779], [2.387, 1.884, 9.676], [7.184, 9.766, 6.13], [5.627, 4.313, 5.502], [6.888, 3.154, 7.387], [9.009, 3.338, 12.646], [9.786, 10.264, 6.028], [10.114, 6.482, 6.406], [3.222, 9.884, 6.348], [6.782, 3.162, 5.758], [10.386, 8.553, 12.055], [2.577, 10.115, 14.919], [4.653, 4.762, 6.768], [9.652, 3.538, 6.042], [5.631, 6.176, 10.406], [0.496, 6.662, 10.257], [3.261, 10.345, 7.9], [5.906, 2.824, 9.748], [6.026, 5.968, 11.989], [1.984, 6.293, 9.795], [2.214, 9.732, 10.098], [9.894, 7.285, 11.253], [9.175, 4.836, 8.664], [6.327, 1.685, 5.268], [5.993, 0.391, 6.196], [7.099, 9.955, 10.153], [3.127, 8.712, 11.046], [0.166, 2.249, 5.901], [3.303, 5.57, 6.343], [9.524, 5.998, 12.209], [5.41, 5.811, 7.734], [2.508, 6.942, 6.76], [4.731, 8.864, 10.822], [5.34, 2.37, 11.196], [7.792, 8.726, 9.366], [2.224, 7.022, 8.353], [3.272, 8.268, 6.268], [9.987, 6.098, 7.998], [8.67, 9.215, 6.558], [1.891, 0.118, 5.727], [8.596, 7.74, 10.366], [4.352, 3.371, 7.604], [6.177, 2.547, 12.544], [10.084, 5.055, 5.596], [0.534, 0.724, 6.43], [9.488, 4.303, 10.179], [1.067, 7.062, 6.049], [1.483, 3.219, 11.953], [4.914, 5.271, 12.964], [8.748, 9.251, 8.18], [8.274, 3.358, 5.187], [9.363, 3.619, 7.626], [5.638, 2.512, 8.193], [3.911, 3.178, 11.429], [5.83, 9.982, 11.164], [6.534, 7.303, 12.781], [8.833, 4.617, 11.661], [4.597, 10.316, 5.628], [0.81, 0.624, 8.06], [6.348, 6.304, 8.933], [2.405, 3.217, 10.64], [3.951, 9.352, 15.433], [2.168, 0.381, 8.95], [7.698, 5.417, 8.928], [6.447, 9.915, 12.654], [2.275, 4.663, 9.842], [1.884, 9.693, 19.555], [2.116, 7.618, 18.922], [7.329, 9.175, 20.158], [2.0, 0.855, 23.381], [1.858, 2.67, 19.101], [1.016, 0.995, 19.692], [3.749, 7.254, 23.812], [3.749, 10.061, 23.753], [7.248, 10.063, 23.761], [7.251, 2.004, 23.811], [3.75, 4.811, 23.758], [10.173, 0.349, 16.357], [5.673, 6.629, 17.148], [3.849, 9.158, 20.035], [8.99, 4.858, 21.805], [9.312, 3.085, 15.12], [8.999, 7.579, 21.997], [8.999, 0.857, 23.383], [5.498, 10.106, 21.799], [8.735, 9.032, 17.993], [8.923, 4.117, 17.685], [5.605, 10.173, 19.708], [0.164, 8.944, 20.189], [2.0, 6.106, 23.385], [10.264, 6.186, 19.617], [2.226, 10.26, 17.715], [8.989, 10.107, 21.799], [0.339, 0.766, 13.656], [7.248, 4.814, 23.766], [5.499, 4.858, 21.804], [5.501, 0.856, 23.385], [5.507, 3.95, 17.565], [5.397, 4.449, 19.572], [0.732, 2.574, 17.307], [3.75, 2.002, 23.811], [0.25, 3.442, 22.285], [2.009, 4.09, 16.304], [1.649, 5.875, 19.799], [1.997, 4.853, 21.803], [2.023, 2.741, 14.761], [3.752, 8.692, 22.282], [2.001, 2.327, 21.993], [5.5, 7.579, 22.0], [1.997, 10.102, 21.798], [4.051, 7.643, 18.201], [8.923, 4.69, 19.637], [0.248, 10.061, 23.751], [0.251, 7.254, 23.811], [3.716, 3.352, 20.095], [2.042, 4.706, 18.271], [0.25, 8.691, 22.281], [5.226, 3.093, 14.955], [7.25, 3.447, 22.288], [9.097, 10.144, 19.628], [7.251, 7.255, 23.813], [3.75, 3.443, 22.285], [0.371, 3.682, 20.125], [5.23, 1.856, 16.809], [0.252, 2.002, 23.81], [8.998, 6.108, 23.388], [5.502, 2.329, 21.999], [7.195, 3.618, 20.202], [7.34, 7.537, 18.113], [5.501, 6.107, 23.389], [9.0, 2.331, 21.997], [0.249, 4.812, 23.756], [4.749, 0.104, 16.113], [1.612, 0.892, 16.228], [4.206, 6.056, 19.463], [2.0, 7.576, 21.995], [5.698, 8.835, 18.244], [7.249, 8.696, 22.285], [4.944, 8.643, 14.37], [4.962, 0.828, 10.996], [3.54, 5.005, 15.35], [3.835, 3.745, 13.59], [7.253, 4.917, 11.804], [7.347, 6.024, 19.355], [0.986, 9.403, 13.48], [0.224, 8.375, 14.946], [9.17, 5.09, 15.972], [7.289, 4.806, 14.956], [7.357, 2.902, 14.234], [9.121, 1.987, 17.013], [3.169, 2.334, 17.215], [3.496, 8.142, 16.406], [0.576, 5.225, 15.633], [5.471, 5.112, 15.891], [7.209, 1.841, 16.006], [0.308, 2.653, 13.484], [5.524, 1.302, 18.715], [8.487, 6.882, 16.607], [8.692, 1.326, 18.838], [9.208, 8.966, 15.92]]}, "structure_after_r2SCAN": {"cell_angstrom": [10.5, 10.5, 29.0], "elements": "O Si O O O O O O O O O O O Si Si Si O O Si Si O O O O Si Si O Si Si O Si O Si O O O O Si O Si Si O O O Si O O O O O Si O O O O O O O Si O Si O Si O O Si Si Si Si O O O Hf O O Hf Hf O O O O O O O O O O O O Hf O O O Hf O Hf O O O O O O Hf O Hf O O Hf Hf Hf O O Hf O O O Hf Hf O O O O Hf O Hf Hf O Hf O Hf O Hf O O Hf Hf O O O Hf O O O Hf O O O Sc O O Zr O Zr O Zr Sc O O O Zr O Sc O O O Sc", "tags": "0110011100010000110011011111000110010011100000101001011000011110001100111112112222211121222111121121222111221121222211221121212211222112221112121111111111111111111111", "positions_angstrom": [[9.02, 7.674, 6.068], [6.541, 8.781, 13.585], [2.956, 7.101, 10.764], [6.569, 7.898, 8.678], [5.704, 0.952, 7.72], [2.862, 8.995, 12.505], [7.774, 9.072, 14.555], [2.422, 1.892, 9.613], [7.184, 9.766, 6.13], [5.627, 4.313, 5.502], [6.888, 3.154, 7.387], [8.99, 3.302, 12.536], [9.786, 10.264, 6.028], [10.114, 6.482, 6.406], [3.222, 9.884, 6.348], [6.782, 3.162, 5.758], [10.446, 8.552, 12.103], [2.765, 10.31, 14.746], [4.653, 4.762, 6.768], [9.652, 3.538, 6.042], [5.645, 6.187, 10.413], [0.499, 6.693, 10.264], [3.261, 10.345, 7.9], [5.895, 2.872, 9.74], [6.1, 6.037, 11.978], [1.974, 6.302, 9.779], [2.187, 9.73, 10.102], [9.908, 7.317, 11.269], [9.175, 4.836, 8.664], [6.327, 1.685, 5.268], [5.993, 0.391, 6.196], [7.089, 10.006, 10.07], [3.164, 8.699, 10.979], [0.166, 2.249, 5.901], [3.303, 5.57, 6.343], [9.546, 6.002, 12.208], [5.41, 5.811, 7.734], [2.508, 6.942, 6.76], [4.74, 8.894, 10.65], [5.262, 2.41, 11.15], [7.789, 8.736, 9.359], [2.224, 7.022, 8.353], [3.272, 8.268, 6.268], [9.987, 6.098, 7.998], [8.67, 9.215, 6.558], [1.891, 0.118, 5.727], [8.602, 7.793, 10.402], [4.352, 3.371, 7.604], [6.043, 2.615, 12.521], [10.084, 5.055, 5.596], [0.534, 0.724, 6.43], [9.522, 4.316, 10.16], [1.067, 7.062, 6.049], [1.335, 3.208, 11.767], [5.027, 5.392, 13.022], [8.748, 9.251, 8.18], [8.274, 3.358, 5.187], [9.363, 3.619, 7.626], [5.638, 2.512, 8.193], [3.837, 3.236, 11.378], [5.793, 10.039, 11.037], [6.65, 7.394, 12.7], [8.858, 4.632, 11.62], [4.597, 10.316, 5.628], [0.81, 0.624, 8.06], [6.348, 6.304, 8.933], [2.354, 3.236, 10.546], [4.096, 9.54, 15.326], [2.168, 0.381, 8.95], [7.698, 5.417, 8.928], [6.395, 10.005, 12.528], [2.25, 4.677, 9.756], [1.976, 9.911, 19.327], [2.221, 7.849, 18.74], [7.443, 9.436, 19.962], [2.103, 1.116, 23.152], [1.921, 2.864, 18.869], [1.016, 1.201, 19.453], [3.852, 7.515, 23.584], [3.852, 10.322, 23.524], [7.351, 10.324, 23.532], [7.354, 2.265, 23.582], [3.852, 5.073, 23.529], [10.199, 0.546, 16.285], [5.754, 6.843, 16.933], [3.96, 9.408, 19.81], [9.092, 5.119, 21.576], [9.368, 3.242, 14.97], [9.101, 7.84, 21.768], [9.101, 1.118, 23.154], [5.601, 10.367, 21.57], [8.802, 9.246, 17.803], [9.035, 4.346, 17.479], [5.728, 10.417, 19.492], [0.266, 9.161, 19.969], [2.102, 6.367, 23.156], [10.381, 6.424, 19.396], [2.292, 10.503, 17.498], [9.091, 10.368, 21.57], [0.52, 0.848, 13.761], [7.35, 5.075, 23.538], [5.601, 5.119, 21.575], [5.603, 1.118, 23.156], [5.568, 4.202, 17.352], [5.479, 4.643, 19.337], [0.798, 2.771, 17.08], [3.852, 2.263, 23.582], [0.353, 3.704, 22.056], [2.024, 4.295, 16.102], [1.762, 6.093, 19.578], [2.1, 5.115, 21.574], [2.12, 2.915, 14.554], [3.854, 8.953, 22.053], [2.103, 2.588, 21.764], [5.602, 7.84, 21.771], [2.1, 10.364, 21.569], [4.168, 7.865, 18.052], [9.026, 4.948, 19.417], [0.35, 10.322, 23.522], [0.353, 7.515, 23.582], [3.781, 3.583, 19.876], [2.104, 4.92, 18.038], [0.353, 8.952, 22.052], [5.29, 3.279, 14.873], [7.352, 3.708, 22.059], [9.218, 10.395, 19.406], [7.354, 7.516, 23.584], [3.853, 3.704, 22.056], [0.46, 3.909, 19.898], [5.272, 2.09, 16.678], [0.354, 2.264, 23.581], [9.101, 6.369, 23.159], [5.605, 2.59, 21.77], [7.295, 3.877, 19.978], [7.427, 7.745, 17.87], [5.603, 6.368, 23.16], [9.102, 2.592, 21.768], [0.351, 5.073, 23.527], [4.896, 0.29, 15.998], [1.634, 1.072, 15.972], [4.274, 6.253, 19.266], [2.102, 7.838, 21.766], [5.816, 9.059, 18.048], [7.352, 8.957, 22.056], [5.116, 8.717, 14.362], [4.895, 0.873, 10.904], [3.559, 5.166, 15.164], [3.905, 3.792, 13.521], [7.287, 4.938, 11.797], [7.46, 6.28, 19.143], [1.152, 9.472, 13.418], [0.455, 8.566, 14.966], [9.219, 5.288, 15.744], [7.343, 4.954, 14.8], [7.383, 3.034, 14.113], [9.168, 2.202, 16.868], [3.227, 2.544, 17.01], [3.554, 8.356, 16.287], [0.609, 5.366, 15.318], [5.492, 5.366, 15.63], [7.268, 2.031, 15.879], [0.326, 2.732, 13.4], [5.567, 1.59, 18.59], [8.594, 7.095, 16.377], [8.664, 1.564, 18.675], [9.336, 9.163, 15.786]]}, "run_times": ["melt and quench of 2 cells with the learned potential PET-MAD, 64 runs (166 atoms): 2,042 to 5,586 s each on 4 vCPUs (AMD EPYC, Intel Xeon).", "r²SCAN relaxation, 128 runs (166 atoms): 121 to 901 s each on 16 vCPUs (AMD EPYC, Intel Xeon).", "HSE06 single point, 4 runs (166 atoms): 577 to 1,641 s each on 16 vCPUs (AMD EPYC, Intel Xeon)."]}